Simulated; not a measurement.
{"material": "amorphous Si₇₂Zr₂₁Al₇ oxynitride with 72% N", "nominal_atomic_percent": {"Al": 2.86, "N": 42.55, "O": 16.55, "Si": 29.45, "Zr": 8.59}, "how_its_cells_were_made": "The learned potential PET-MAD-S 1.6 cooled 6 melts of about 99 atoms (starting temperature 3600 to 4000 K) at 79 to 88 K/ps, with its pressure corrected to DFT's, to 45% of their starting temperature, and then to 300 K in a few ps. VASP, in r²SCAN+rVV10 without spin, then relaxed each glass's atoms and volume at 0 K. Springs kept the hot anions from pairing. So fast a quench leaves more disorder than a real glass has, and the composition may really crystallise or unmix.", "cells": 6, "density": {"method": "The volume that VASP's r²SCAN+rVV10 gave after the learned potential's quench.", "known_error": "It was 4% from the measured density (root mean square) in 45 oxide glasses and dense films.", "g_per_cm3": 3.58}, "thermal_conductivity": {"method": "Calculated by the harmonic theory of Allen and Feldman, in r²SCAN+rVV10 without spin, by our plane-wave PAW DFT code. That relaxed each cell's atoms again at its volume, to 0.003 eV/Å, and found its force constants by perturbation theory, at 500 eV and Γ. They were interpolated to 4×4×4 wavevectors, with the long-ranged forces of the Born charges. A mode's diffusivity sums its couplings to the others by the heat flux, and we gave that sum's delta function a Gaussian's standard deviation of 1.6 to 1.7 meV, which is four spacings of the lower half of the modes. The modes have Bose–Einstein statistics, and the structure is frozen at every temperature. Anharmonicity, the long free paths of sound waves, any electrons' heat and a film's interfaces are left out.", "known_error": "It usually reads low, and it failed its check on films. For about 55 bulk oxide glasses at room temperature, it gave a median 0.8 of the measured value, and 0.65 to 1.1 for eight in ten. About a quarter of those were measured as diffusivities, which we multiplied by our own heat capacities. For 19 oxide and nitride films the median was 0.8 too, but that range was 0.5 to 1.6, and it predicted the changes between one laboratory's films no better than assuming none. In–Zn and In–Ga–Zn oxides read 0.45 to 0.75, and no oxide of Hf or Zr could be checked. Other temperatures are nearly unchecked, and the cold values can be much lower still, as Si₃N₄'s was at 100 K.", "numerical_tests": "In tests on three to fourteen oxide cells each, other k-points, a higher cutoff or HSE06 moved the value at 300 K by under 2%. Twice the atoms moved Al₂O₃'s by 2%, and SiO₂'s by −1 ± 8%. VASP's force constants, with our own sum, agreed within 3% in two cells.", "cautions": ["Some of these results are doubtful; see the notes after them."], "at_300_k_w_per_m_k": 1.04, "its_standard_error_over_the_cells": 0.007, "by_cell_at_300_k_w_per_m_k": {"1": 1.06, "2": 1.01, "3": 1.04, "4": 1.05, "5": 1.05, "6": 1.03}, "thermal_diffusivity_at_300_k_mm2_per_s": 0.494, "by_temperature_w_per_m_k": {"100 K": 0.412, "150 K": 0.638, "200 K": 0.811, "250 K": 0.942, "300 K": 1.04, "400 K": 1.18, "500 K": 1.26, "600 K": 1.31}, "notes_on_the_results": {"cautions": ["In cell 2, halving or doubling the Gaussian changes the value at 100 K by 11%."]}}, "minimum_thermal_conductivity": {"method": "Cahill and Pohl's formula, for comparison, with the speeds of sound from Voigt's averages of VASP's r²SCAN+rVV10 elastic constants. For those a learned potential proposed how the ions follow a strain.", "known_error": "For about 75 oxides and nitrides, the value at 300 K was a median 1.0 times the measured one, and 0.7 to 1.6 for eight in ten. Such cells' Young's moduli average about a fifth under the measured ones, so the speeds are probably a tenth low.", "longitudinal_and_transverse_speeds_km_per_s": [7.88, 4.43], "at_300_k_w_per_m_k": 1.4, "at_high_temperature_w_per_m_k": 1.8}, "thermodynamics": {"method": "Our harmonic sums over the same r²SCAN+rVV10 modes of our DFT code, at constant volume.", "known_error": "They weren't checked against measurements. They leave out anharmonicity, expansion, the glass transition and the configurational entropy.", "heat_capacity_j_per_g_k": {"100 K": 0.174, "150 K": 0.3, "200 K": 0.413, "250 K": 0.509, "300 K": 0.589, "400 K": 0.705, "500 K": 0.781, "600 K": 0.831}, "vibrational_entropy_at_300_k_j_per_k_and_mole_of_atoms": 12.6, "zero_point_energy_mev_per_atom": 101.0}, "vibrations": {"method": "Our sums over the same harmonic r²SCAN+rVV10 modes and Allen–Feldman diffusivities of our DFT code, with the cells pooled. A participation ratio is 1 where all atoms share a mode's energy equally.", "known_error": "They weren't checked against measurements. In four cells of various glasses, VASP's wavenumbers agreed within about 5 cm⁻¹ (root mean square). So small a cell describes the lowest band poorly, and overstates a localised mode's participation ratio.", "columns": ["per cent of the modes", "their mean diffusivity in mm²/s", "per cent of the conductivity at 300 K", "their mean participation ratio at Γ", "per cent of the infrared intensity at Γ, by the Born charges of every cell"], "by_wavenumber_per_cm": {"0 to 100": [2.7, 1.115, 10.0, 0.13, 0.4], "100 to 200": [10.5, 0.637, 21.5, 0.28, 1.6], "200 to 300": [12.8, 0.572, 21.9, 0.44, 2.9], "300 to 400": [13.1, 0.514, 18.0, 0.47, 4.9], "400 to 500": [11.9, 0.439, 12.2, 0.45, 7.9], "500 to 600": [9.5, 0.353, 6.6, 0.39, 10.2], "600 to 700": [8.1, 0.286, 3.7, 0.32, 11.0], "700 to 800": [7.9, 0.23, 2.3, 0.27, 13.0], "800 to 900": [7.3, 0.207, 1.5, 0.21, 19.2], "900 to 1000": [7.7, 0.233, 1.4, 0.19, 16.6], "1000 to 1100": [5.6, 0.25, 0.8, 0.16, 8.7], "1100 to 1200": [2.5, 0.13, 0.1, 0.06, 3.0], "1200 to 1300": [0.4, 0.055, 0.0, 0.02, 0.5], "1300 to 1400": [0.1, 0.004, 0.0, 0.02, 0.1]}}, "dielectric_response": {"method": "Perturbation theory in r²SCAN+rVV10 by our DFT code, on a shifted 2×2×2 mesh, with the ions' part from the harmonic modes at Γ. One soft mode can dominate that part in a cell, so these are medians over every cell.", "known_error": "These weren't themselves checked against measurements. In 356 oxide cells both constants were a median 2% above those of a method in VASP, whose static constant erred by about 25% against measured oxides. That one was 1.6 to 1.8 times too high for five of nine films with much La or Zr, and only 0.4 to 0.6 of the four highest measured constants, those of Nb₂O₅, SrTa₂O₆, LaLuO₃ and a bismuth borate.", "electronic_dielectric_constant": 4.35, "static_dielectric_constant": 11.6, "mean_born_charges_e": {"Al": 2.82, "N": -2.57, "O": -2.18, "Si": 3.33, "Zr": 4.53}}, "run_times": ["r²SCAN+rVV10 relaxation, perturbation theory with a field and Allen–Feldman sums in our DFT code, 6 runs (98 to 100 atoms): 360 to 408 s each on 16 vCPUs (AMD EPYC)."]}